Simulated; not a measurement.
{"formula": "Ce", "space_group": "P6_3/mmc", "property": "orbital make-up of the electronic states", "method": {"name": "r²SCAN, with Löwdin's projections of the states", "program": "our DFT code", "known_error": "In our tests on 61 crystals, our DFT code and VASP agreed within 0.05 eV on a centre and 1 point on a share nine times in ten, but another choice of orbitals often changes a share by 10 to 60% of itself, and typically moves a centre by 0.1 eV, or by 0.3 for an early metal's d and 0.7 for a metal's p."}, "notes": ["Our DFT code projects the states on free atoms' orbitals, made orthogonal by Löwdin's method, and our own script averages over energy, so counts and shares are approximate.", "A shell's centre is the mean energy of the middle 80% of its filled states, over all its element's atoms, and its marks are the means around their 10% and 90% points. Its count includes its share of the bonds, so a formally empty shell has one too.", "Energies are from the Fermi level, and states are counted down to −12 eV, or −17 for Ce 5d. A shell may have gaps between its marks, so its centre is a mean and needn't be a level. Weight in a distant band can pull a mark far out, and the centre too.", "Densities of states are of both spins, and are converged to about 5%, except beside narrow peaks and in dips. Those at the Fermi level are averaged over about 0.1 eV, so beside a steep edge they take in its tail.", "The rest of the states lies in shells that aren't named, such as most elements' outer s, or in no orbital, as between the atoms. Most metals' empty p shells aren't projected on, so their neighbours' counts and shares take in part of that weight.", "The d shell of Ce is wide enough to take in part of the neighbours' states, so its weight in the filled states and at the Fermi level can be too high.", "These states are calculated without spin–orbit coupling, which would split Ce 4f.", "The remaining notes are on the crystal's structure and ground state.", "A real form can lie above another if it is made at high pressure or temperature. DFT can also misrank two forms, as r²SCAN puts rutile above anatase, and hcp Co above bcc.", "r²SCAN leaves the 4f electron of trivalent Ce at the Fermi level, which can make an insulator a metal. A partly filled 4f shell has several states in r²SCAN, and a calculation can end in one that is up to 0.1 eV per atom above the lowest."], "caution": "The crystal's structure or ground state is in some doubt; see the notes after the results.", "values": {"filled_shells": {"Ce 5d": {"electrons_per_atom": 2.5, "centre_eV": -1.34, "lower_mark_eV": -2.3, "upper_mark_eV": -0.3}, "Ce 4f": {"electrons_per_atom": 1.1, "centre_eV": -0.58, "lower_mark_eV": -1.5, "upper_mark_eV": -0.1}}, "states_at_the_fermi_level_per_eV_per_atom": 1.92, "mean_states_per_eV_per_atom_in_ranges_from_the_fermi_level": {"−1.5 to 0 eV": 1.77, "−0.3 to 0 eV": 2.05, "0 to 0.3 eV": 2.67, "0 to 1.5 eV": 8.75}, "shares_at_the_fermi_level_percent": {"Ce 4f": 63, "Ce 5d": 28, "the rest": 9}, "states_at_the_fermi_level_per_eV_per_atom_of_its_element": {"Ce 5d": 0.54, "Ce 4f": 1.2}}, "structure": {"cell": {"a": 3.306, "c": 10.914}, "sites": [["Ce", "2a", 0, 0, 0], ["Ce", "2c", "1/3", "2/3", 0.25]], "relaxed_in": "r²SCAN", "starting_structure": "a calculated one from the Materials Project"}, "ground_state": {"method": "r²SCAN", "program": "our DFT code", "energy_above_hull_meV_per_atom": 70, "magnetic_order": "none"}, "notes_on_the_results": {"notes": ["Within 1.5 eV of the Fermi level the density of states, per eV and atom and averaged over about 0.1 eV, is highest (19.26) at +0.85 eV. It stays above half of that from +0.58 to +1.13 eV. Within 1.5 eV of the Fermi level it is lowest (1.30) at −1.00 eV.", "The remaining notes are on the crystal's structure and ground state.", "Another structure of this formula, a measured one (COD 9010987) in space group Fm-3m, lies 68 meV per atom below the crystal."]}, "run_times": {"this_property": ["Our DFT code, r²SCAN single point with density of states (4 atoms, 576 k-points, 3,174-point k-mesh for the density of states): 18 s on 4 vCPUs (AMD EPYC)."]}}